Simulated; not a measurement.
{"formula": "BaPd3Zn2", "space_group": "P6/mmm", "property": "Bader charges", "method": {"name": "r²SCAN, with Bader's analysis of the density", "program": "our DFT code", "known_error": "In our tests on over 100 crystals, our DFT code's and VASP's mean charges of an element differed by 0.01 e in the median, and by about 0.3 e at most, in perchlorates, where our DFT code's match a calculation with all the electrons."}, "notes": ["A Bader charge is not an oxidation state: in a salt it's usually smaller, and in an alloy it also counts how the atoms share the space.", "Our own script averages the atoms' charges, and gives any maximum of the density on a bond between two like atoms of a non-metal or metalloid to those atoms.", "Electrons between the atoms, as in an electride, count as an atom's unless the density has a maximum there."], "values": {"mean_charges_e": {"Ba": 1.27, "Pd": -0.58, "Zn": 0.24}, "mean_basin_volumes_Å3": {"Ba": 24.6, "Pd": 20.5, "Zn": 13.8}}, "structure": {"cell": {"a": 5.749, "c": 3.971}, "sites": [["Ba", "1a", 0, 0, 0], ["Pd", "3g", 0.5, 0, 0.5], ["Zn", "2c", "1/3", "2/3", 0]], "relaxed_in": "r²SCAN", "starting_structure": "a calculated one from the Alexandria database"}, "ground_state": {"method": "r²SCAN", "program": "our DFT code", "energy_above_hull_meV_per_atom": 0, "magnetic_order": "none"}, "run_times": {"this_property": ["Our DFT code, r²SCAN single point with Bader charges (6 atoms, 1,053 k-points): 19 s on 4 vCPUs (AMD EPYC)."]}}